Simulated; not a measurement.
{"fragment": "SiH(CH3)3", "formula": "SiC3H10", "covered_by": "hfac*, 2 in the cell, or 1.3 a nm²", "abbreviations": {"hfac": "hexafluoroacetylacetonate, C5HO2F6"}, "face": "Ru(0001)", "about": "Part of a network of reactions for the thermal atomic layer deposition of Ru on itself. The slab was cut from the crystal at rev-vdW-DF2's lattice (a = 2.711, c = 4.276 Å), and is 6.4 Å thick, with its lowest 50% of atoms held. In rev-vdW-DF2's tests of this slab with Cl, CO and an adatom, a finer k-mesh than the energies' moved an energy of adsorption by up to 0.01 eV (0.5%), a wider cell (where the site was the same) by 0.01 eV (0.6%), and more held layers by 0.07 eV (3.3%), where the percentages are of those energies' mean size.", "method": "Plane-wave PAW DFT in our DFT code. rev-vdW-DF2 made the structures and vibrations, from starts that learned potentials proposed, and r²SCAN+rVV10, optB88-vdW and RPBE are single points on those structures. optB88-vdW is close kin to rev-vdW-DF2, so their agreement shows little. RPBE has no dispersion, so it binds large fragments too weakly, to the slab and to each other. A star marks what is adsorbed. Energies are electronic, with no zero-point energy unless they say so. PET-MAD ran with D3 dispersion. The slab is Ru100, with its lowest 50 atoms held, in a cell of 1.59 nm² by 27.5 Å, with a dipole correction. Its k-mesh is 2×2 shifted for structures and 3×3 shifted for energies, which are extrapolated from a Gaussian smearing of 0.2 eV. Each energy had a search for lower electronic states. rev-vdW-DF2's also tested for a magnet, and the other methods have spin only where it found one. In a bond or a structure the slab's atoms are marked (s) and the layer's (l), and z is from the slab's highest atom under the layer alone. Atoms count as bonded within 1.22 times the sum of their covalent radii plus 0.1 Å, and hollows of different stacking aren't told apart. Wavenumbers are with the slab held still, so by the reduced mass the stretch of a bond to one of its atoms is too low, by up to about half where that atom is much the lighter. The layer is held still too, so the stretch of a heavy atom's bond to one of its light atoms can be several times too low. The layer's copies are spectators, and whatever the equation names is added to them. Every structure has that same count, which stay whole on the slab but are arranged anew, and its energy is taken against the layer alone, as its own search arranged it, which needn't be the lowest way. What is added can squeeze the spectators into the rest of a small cell, which can cost more than on a wide face at this coverage. Only a metal atom that is added, bare or in a complex, may bond to spectators, and not if one of its ligands is their like. Any other bond to one counts as another species, and so as another step. Whether such a layer would form, or last at a process's temperature, isn't tested here.", "the_layer_alone_in_rev-vdW-DF2": {"copies_by_their_bonds": {"C to 1 Ru (×2); C to 2 Ru; O to 2 Ru (×2)": 2}}, "known_errors": ["Against 9 binding energies of H, O and small molecules on Ru, Rh and Ir, derived from measurements, the mean absolute error was 0.33 eV (29% of the mean size) in rev-vdW-DF2, 0.49 (43%) in r²SCAN+rVV10, 0.33 (29%) in optB88-vdW and 0.29 (25%) in RPBE. In rev-vdW-DF2, all of them were too strong. RPBE's error is mostly that of NH₃ and two alkanes, which it binds too weakly or not at all. In rev-vdW-DF2, 7 differences between them of over 0.2 eV (0.61 on average) were 25% off, and 100% had the right sign. So rev-vdW-DF2 missed our pass mark (0.2 eV and 25%, with differences under 50% off and 85% right in sign). Trends between faces are barely tested. No measured case had a halogen, a precursor or a large ligand, or was on Mo or a compound.", "That check is of clean faces. Among spectators only two values were checked, water's binding among O on Ru and CO's barrier to burning among O on Rh (with 0.44 of a layer, against the measured 0.5), and the mean absolute error was 0.18 eV (20% of the mean size) in rev-vdW-DF2, 0.33 (37%) in r²SCAN+rVV10, 0.18 (21%) in optB88-vdW and 0.27 (30%) in RPBE. These are too few for a pass.", "A lower arrangement may exist. A fragment that is no step's reactant has seldom had such a start.", "Of 161 random states and tops on covered faces, a search twice as long from another seed found one lower by over 0.1 eV for 29 (18%), by 1.12 eV at most, and only a higher one for 25. It found one for 1 of the 2 that had none.", "In 14 random cases with no spin in the narrower cells, VASP's r²SCAN+rVV10 gave the saddles' heights over their two ends within 0.008 eV of this program's on average (1.0% of their mean size), and 0.04 eV at worst."], "search": "The learned potential PET-MAD relaxed 56 starts, and then 48 changes to the lowest. The starts brought the free molecule down onto the layer or into a hole in it, or took its poses from the clean face, so a lower form may lie behind a barrier. Some were set aside, as it broke up (7 starts). Another learned potential relaxed the lowest again. DFT relaxed 5 of the proposed structures.", "reaction": "SiH(CH3)3(g) → SiH(CH3)3*", "its_energy_eV": {"covered": {"rev-vdW-DF2": -1.27, "r²SCAN+rVV10": -1.47, "optB88-vdW": -1.4, "RPBE": 0.13, "range": "1.60 eV, 150% of their mean size (0.20 eV without RPBE)", "signs": "differ, but only by RPBE's"}}, "in_rev-vdW-DF2": {"bonded": "H to 1 Ru", "bonds_to_the_slab_Å": {"H6–Ru(s)": [1.78]}, "own_bonds_Å": {"C1–Si5": 1.86, "Si5–H6": 1.59, "Si5–C7": 1.87, "Si5–C11": 1.86}, "bader_charge_e": 0.21, "bader_charges_e": {"C1": -0.74, "Si5": 2.72, "C7": -0.75, "C11": -0.73}, "work_function_eV": {"the_layer_alone": 5.59, "with_it": 5.1}, "wavenumbers_cm-1": "32 77 87 91 97 127 144 171 189 211 214 244 520 600 658 665 688 727 747 787 835 840 851 1230 1233 1244 1373 1379 1385 1393 1394 1410 1907 2864 2904 2947 2951 2969 3029 3060 3066 3067", "to_the_nearest_spectators_Å": ["H3–O(l) 2.39", "Si5–O(l) 3.22"], "structure_Å": "C1 0.00 0.00 3.45; H2 -0.33 -0.45 4.40; H3 -0.02 1.09 3.56; H4 -0.74 -0.29 2.68; Si5 1.71 -0.66 3.09; H6 2.19 -0.12 1.68; C7 1.63 -2.53 3.12; H8 1.35 -2.83 4.15; H9 2.57 -3.02 2.86; H10 0.83 -2.91 2.46; C11 3.01 0.08 4.19; H12 2.83 -0.23 5.23; H13 2.97 1.18 4.15; H14 4.02 -0.24 3.90; Ru(s) 2.16 -0.19 -0.10; O(l) -0.55 2.37 1.61; O(l) 4.47 -1.47 1.64"}, "notes": ["So that value says nothing of the layer's effect, and isn't given."], "doubts": ["Some of these results are doubtful; see the notes after them."], "notes_on_the_results": {"doubts": ["In rev-vdW-DF2 3 of 5 starts of SiH(CH3)3* didn't stay as they were. The lowest of those became Si(CH3)3* + H*, 0.52 eV below the given state, which may be short-lived.", "On PET-MAD 7 of 56 starts of SiH(CH3)3* broke up, so it may split where it reaches the slab, as most of those starts put it in a ready hole in the layer. Its state is only the lowest that stayed whole."]}, "run_times": ["a search for a fragment's layers with the learned potential PET-MAD (212 atoms): 6,185 s on 16 vCPUs (AMD EPYC).", "anneals by molecular dynamics, and relaxations with a learned potential, and not DFT (128 atoms): 89 s on one shared H100.", "relaxations with a learned potential, and not DFT, 2 runs (128 to 142 atoms): 2 s each on one shared H100.", "rev-vdW-DF2 relaxation of a slab in our DFT code, 9 runs (128 to 142 atoms): 179 to 1,380 s each on 16 vCPUs (AMD EPYC, Intel Xeon).", "a run of our DFT code that needed more memory, 2 runs (128 to 142 atoms): 363 to 527 s each on 16 vCPUs (AMD EPYC, Intel Xeon).", "rev-vdW-DF2 single point on a slab in our DFT code, with a search for lower electronic states, 2 runs (128 to 142 atoms): 447 to 627 s each on 32 vCPUs (AMD EPYC).", "a search for a fragment's poses with the learned potential PET-MAD (114 atoms): 899 s on 16 vCPUs (Intel Xeon).", "a search for a fragment's poses among spectators with the learned potential PET-MAD (142 atoms): 1,076 s on 16 vCPUs (Intel Xeon).", "r²SCAN+rVV10 single point on a slab in our DFT code, with a search for lower electronic states, 2 runs (128 to 142 atoms): 411 to 684 s each on 16 vCPUs (AMD EPYC, Intel Xeon).", "optB88-vdW single point on a slab in our DFT code, with a search for lower electronic states, 2 runs (128 to 142 atoms): 156 to 308 s each on 16 vCPUs (AMD EPYC, Intel Xeon).", "RPBE single point on a slab in our DFT code, with a search for lower electronic states, 2 runs (128 to 142 atoms): 106 to 292 s each on 16 vCPUs (AMD EPYC, Intel Xeon).", "rev-vdW-DF2 single point on a slab in our DFT code, with a search for lower electronic states (128 atoms): 91 s on 16 vCPUs (AMD EPYC).", "rev-vdW-DF2 force constants of an adsorbate by finite differences in our DFT code, 3 runs (142 atoms): 1,877 to 4,873 s each on 16 vCPUs (Intel Xeon)."]}